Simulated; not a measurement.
{"material": "amorphous Ga₂O₃ on 4H-SiC", "family": "amorphous insulators on GaN and silicon carbide", "design": {"channel": "4H-SiC", "host": "Ga", "guest": null, "share": 0.1, "nitrogen": 0}, "what": "one periodic stack of amorphous Ga₂O₃ and 4H-SiC(0001), with two interfaces", "formula": "Ga46C120H24O81Si120", "method": "Quenched from the melt with the learned potential PET-MAD, and partly relaxed in r²SCAN with the channel's inner planes held. The barriers use this stack's line-up, HSE06 edges for the channel, and dielectric-dependent PBE0 edges for the vibrating glass. The channel is two mirrored halves, whose backs are capped with hydrogen and face each other across a gap.", "check_against_measurements": {"summary": "Barriers for holes were compared with 18 photoemission values from three groups, mostly of simple oxides on GaN. A change of insulator within one group's values was 0.63 eV off, against 1.03 eV for predicting no change, but among the metal oxides alone it was hardly better than predicting no change. Barriers for electrons failed the same check (1.6 eV off, no better than no change), and oxynitrides, the interface's own dipole and the other properties are unchecked.", "properties": {"barrier for holes": {"bar": "missed, with an error in a change of 0.63 eV, where 0.5 was allowed and predicting no change gives 1.03", "least_change_taken_as_resolved": "0.65 eV"}}, "failed": {"barrier for electrons": "an error in a change of 1.63 eV, against a bar of 0.50 and 1.60 for predicting no change"}}, "known_limit": "Against 12 measured cases on GaN and SiC, ten of this method's conduction edges were within about 0.8 eV, as often high as low. MgO's was about 3 eV too low, and that of an oxide of Al and Ti 1.5 eV too high. So a change in the barrier for electrons between insulators was no better than predicting none.", "caveats": ["By our own rule, a cell is partly crystallised if its cations' strongest Bragg peak is over half a perfect crystal's. Glassy ones have 0.15 to 0.4 of it, and some lie between.", "The hybrid's gaps of these glasses can miss those of real films by about 2 eV either way. Silica's is 9.9 eV against a measured 8.9 (Afanas'ev and Stesmans, 2000), and MgO's barriers on GaN are 2.3 eV for holes and 0.1 for electrons, against a measured 1.2 and 2.8 (Supardan and colleagues, 2019)."], "quench_ps": 13.8, "partly_crystallised": false, "strongest_bragg_peak_of_the_cations": 0.284, "barriers_ev": {"electrons": -0.757, "holes": 2.306}, "r2scan_gap_at_one_k_point_ev": 1.685, "largest_force_left_ev_angstrom": 0.069, "structure_from_learned_potential": {"lattice_angstrom": [[9.228, 5.328, 0.0], [-9.228, 5.328, 0.0], [0.0, 0.0, 45.268]], "sites_fractional": [["Si", 0.9965, 0.5012, 0.6053], ["Si", 0.1635, 0.8316, 0.6056], ["Si", 0.9953, 0.0002, 0.607], ["Si", 0.1631, 0.3338, 0.6049], ["Si", 0.3299, 0.6669, 0.6072], ["Si", 0.3287, 0.1654, 0.607], ["Si", 0.495, 0.4991, 0.6053], ["Si", 0.6644, 0.8344, 0.6054], ["Si", 0.4958, 0.9994, 0.6066], ["Si", 0.6633, 0.3342, 0.6064], ["Si", 0.827, 0.6653, 0.6049], ["Si", 0.8305, 0.1667, 0.6053], ["C", 0.1646, 0.6661, 0.5917], ["C", 0.3293, 0.9989, 0.5921], ["C", 0.1626, 0.166, 0.5922], ["C", 0.33, 0.5011, 0.5919], ["C", 0.4963, 0.8323, 0.5923], ["C", 0.496, 0.3326, 0.5921], ["C", 0.6623, 0.666, 0.5915], ["C", 0.8302, 0.0001, 0.5914], ["C", 0.6629, 0.1662, 0.5924], ["C", 0.8307, 0.5006, 0.5914], ["C", 0.9969, 0.833, 0.5924], ["C", 0.9966, 0.3347, 0.5916], ["Si", 0.1666, 0.6665, 0.55], ["Si", 0.3326, 0.9999, 0.5503], ["Si", 0.1659, 0.1663, 0.5503], ["Si", 0.3329, 0.5005, 0.55], ["Si", 0.4991, 0.833, 0.5503], ["Si", 0.4991, 0.3329, 0.5503], ["Si", 0.6659, 0.6665, 0.5498], ["Si", 0.8328, 1.0, 0.55], ["Si", 0.6656, 0.1663, 0.5504], ["Si", 0.8329, 0.5, 0.5498], ["Si", 0.9997, 0.8335, 0.5502], ["Si", 0.9993, 0.3336, 0.5498], ["C", 0.1667, 0.5, 0.536], ["C", 0.3333, 0.8333, 0.536], ["C", 0.1667, 1.0, 0.536], ["C", 0.3333, 0.3333, 0.536], ["C", 0.5, 0.6667, 0.536], ["C", 0.5, 0.1667, 0.536], ["C", 0.6667, 0.5, 0.536], ["C", 0.8333, 0.8333, 0.536], ["C", 0.6667, 1.0, 0.536], ["C", 0.8333, 0.3333, 0.536], ["C", 0.0, 0.6667, 0.536], ["C", 0.0, 0.1667, 0.536], ["Si", 0.1667, 0.5, 0.4941], ["Si", 0.3333, 0.8333, 0.4941], ["Si", 0.1667, 1.0, 0.4941], ["Si", 0.3333, 0.3333, 0.4941], ["Si", 0.5, 0.6667, 0.4941], ["Si", 0.5, 0.1667, 0.4941], ["Si", 0.6667, 0.5, 0.4941], ["Si", 0.8333, 0.8333, 0.4941], ["Si", 0.6667, 1.0, 0.4941], ["Si", 0.8333, 0.3333, 0.4941], ["Si", 0.0, 0.6667, 0.4941], ["Si", 0.0, 0.1667, 0.4941], ["C", 0.1667, 0.6667, 0.4802], ["C", 0.3333, 0.0, 0.4802], ["C", 0.1667, 0.1667, 0.4802], ["C", 0.3333, 0.5, 0.4802], ["C", 0.5, 0.8333, 0.4802], ["C", 0.5, 0.3333, 0.4802], ["C", 0.6667, 0.6667, 0.4802], ["C", 0.8333, 0.0, 0.4802], ["C", 0.6667, 0.1667, 0.4802], ["C", 0.8333, 0.5, 0.4802], ["C", 0.0, 0.8333, 0.4802], ["C", 0.0, 0.3333, 0.4802], ["Si", 0.1667, 0.6667, 0.4385], ["Si", 0.3333, 0.0, 0.4385], ["Si", 0.1667, 0.1667, 0.4385], ["Si", 0.3333, 0.5, 0.4385], ["Si", 0.5, 0.8333, 0.4385], ["Si", 0.5, 0.3333, 0.4385], ["Si", 0.6667, 0.6667, 0.4385], ["Si", 0.8333, 0.0, 0.4385], ["Si", 0.6667, 0.1667, 0.4385], ["Si", 0.8333, 0.5, 0.4385], ["Si", 0.0, 0.8333, 0.4385], ["Si", 0.0, 0.3333, 0.4385], ["C", 1.0, 0.5, 0.4247], ["C", 0.1667, 0.8333, 0.4247], ["C", 0.0, 0.0, 0.4247], ["C", 0.1667, 0.3333, 0.4247], ["C", 0.3333, 0.6667, 0.4247], ["C", 0.3333, 0.1667, 0.4247], ["C", 0.5, 0.5, 0.4247], ["C", 0.6667, 0.8333, 0.4247], ["C", 0.5, 1.0, 0.4247], ["C", 0.6667, 0.3333, 0.4247], ["C", 0.8333, 0.6667, 0.4247], ["C", 0.8333, 0.1667, 0.4247], ["Si", 1.0, 0.5, 0.3829], ["Si", 0.1667, 0.8333, 0.3829], ["Si", 0.0, 0.0, 0.3829], ["Si", 0.1667, 0.3333, 0.3829], ["Si", 0.3333, 0.6667, 0.3829], ["Si", 0.3333, 0.1667, 0.3829], ["Si", 0.5, 0.5, 0.3829], ["Si", 0.6667, 0.8333, 0.3829], ["Si", 0.5, 1.0, 0.3829], ["Si", 0.6667, 0.3333, 0.3829], ["Si", 0.8333, 0.6667, 0.3829], ["Si", 0.8333, 0.1667, 0.3829], ["C", 0.1667, 0.6667, 0.369], ["C", 0.3333, 0.0, 0.369], ["C", 0.1667, 0.1667, 0.369], ["C", 0.3333, 0.5, 0.369], ["C", 0.5, 0.8333, 0.369], ["C", 0.5, 0.3333, 0.369], ["C", 0.6667, 0.6667, 0.369], ["C", 0.8333, 0.0, 0.369], ["C", 0.6667, 0.1667, 0.369], ["C", 0.8333, 0.5, 0.369], ["C", 0.0, 0.8333, 0.369], ["C", 0.0, 0.3333, 0.369], ["H", 0.1667, 0.6667, 0.3453], ["H", 0.3333, 0.0, 0.3453], ["H", 0.1667, 0.1667, 0.3453], ["H", 0.3333, 0.5, 0.3453], ["H", 0.5, 0.8333, 0.3453], ["H", 0.5, 0.3333, 0.3453], ["H", 0.6667, 0.6667, 0.3453], ["H", 0.8333, 0.0, 0.3453], ["H", 0.6667, 0.1667, 0.3453], ["H", 0.8333, 0.5, 0.3453], ["H", 0.0, 0.8333, 0.3453], ["H", 0.0, 0.3333, 0.3453], ["Si", 0.0055, 0.5072, 0.0001], ["Si", 0.1696, 0.8386, 0.9994], ["Si", 0.0029, 0.0071, 0.9996], ["Si", 0.1687, 0.3372, 1.0], ["Si", 0.3378, 0.6693, 0.9992], ["Si", 0.3367, 0.1699, 0.9996], ["Si", 0.5038, 0.5048, 1.0], ["Si", 0.6719, 0.8384, 0.0004], ["Si", 0.5025, 0.0036, 0.0004], ["Si", 0.6716, 0.3398, 0.0007], ["Si", 0.8381, 0.6746, 0.0008], ["Si", 0.834, 0.1709, 0.001], ["C", 0.1721, 0.6726, 0.0132], ["C", 0.3355, 0.0023, 0.0139], ["C", 0.1696, 0.171, 0.0135], ["C", 0.3361, 0.5032, 0.0136], ["C", 0.5033, 0.8361, 0.0133], ["C", 0.5031, 0.3376, 0.0136], ["C", 0.6701, 0.6713, 0.0142], ["C", 0.836, 0.0047, 0.0143], ["C", 0.6677, 0.1706, 0.0142], ["C", 0.8386, 0.5069, 0.0141], ["C", 0.0043, 0.8401, 0.0136], ["C", 0.0017, 0.338, 0.0139], ["Si", 0.1678, 0.6678, 0.0553], ["Si", 0.3334, 0.0001, 0.0556], ["Si", 0.1671, 0.1673, 0.0553], ["Si", 0.3338, 0.5004, 0.0554], ["Si", 0.5003, 0.8335, 0.0554], ["Si", 0.5003, 0.334, 0.0554], ["Si", 0.6672, 0.6674, 0.0558], ["Si", 0.8338, 0.0006, 0.0558], ["Si", 0.6666, 0.1673, 0.0558], ["Si", 0.8343, 0.5012, 0.0557], ["Si", 0.0009, 0.8347, 0.0555], ["Si", 0.0002, 0.3342, 0.0556], ["C", 0.1667, 0.5, 0.0694], ["C", 0.3333, 0.8333, 0.0694], ["C", 0.1667, 1.0, 0.0694], ["C", 0.3333, 0.3333, 0.0694], ["C", 0.5, 0.6667, 0.0694], ["C", 0.5, 0.1667, 0.0694], ["C", 0.6667, 0.5, 0.0694], ["C", 0.8333, 0.8333, 0.0694], ["C", 0.6667, 1.0, 0.0694], ["C", 0.8333, 0.3333, 0.0694], ["C", 0.0, 0.6667, 0.0694], ["C", 0.0, 0.1667, 0.0694], ["Si", 0.1667, 0.5, 0.1112], ["Si", 0.3333, 0.8333, 0.1112], ["Si", 0.1667, 1.0, 0.1112], ["Si", 0.3333, 0.3333, 0.1112], ["Si", 0.5, 0.6667, 0.1112], ["Si", 0.5, 0.1667, 0.1112], ["Si", 0.6667, 0.5, 0.1112], ["Si", 0.8333, 0.8333, 0.1112], ["Si", 0.6667, 1.0, 0.1112], ["Si", 0.8333, 0.3333, 0.1112], ["Si", 0.0, 0.6667, 0.1112], ["Si", 0.0, 0.1667, 0.1112], ["C", 0.1667, 0.6667, 0.1252], ["C", 0.3333, 0.0, 0.1252], ["C", 0.1667, 0.1667, 0.1252], ["C", 0.3333, 0.5, 0.1252], ["C", 0.5, 0.8333, 0.1252], ["C", 0.5, 0.3333, 0.1252], ["C", 0.6667, 0.6667, 0.1252], ["C", 0.8333, 0.0, 0.1252], ["C", 0.6667, 0.1667, 0.1252], ["C", 0.8333, 0.5, 0.1252], ["C", 0.0, 0.8333, 0.1252], ["C", 0.0, 0.3333, 0.1252], ["Si", 0.1667, 0.6667, 0.1669], ["Si", 0.3333, 0.0, 0.1669], ["Si", 0.1667, 0.1667, 0.1669], ["Si", 0.3333, 0.5, 0.1669], ["Si", 0.5, 0.8333, 0.1669], ["Si", 0.5, 0.3333, 0.1669], ["Si", 0.6667, 0.6667, 0.1669], ["Si", 0.8333, 0.0, 0.1669], ["Si", 0.6667, 0.1667, 0.1669], ["Si", 0.8333, 0.5, 0.1669], ["Si", 0.0, 0.8333, 0.1669], ["Si", 0.0, 0.3333, 0.1669], ["C", 1.0, 0.5, 0.1807], ["C", 0.1667, 0.8333, 0.1807], ["C", 0.0, 0.0, 0.1807], ["C", 0.1667, 0.3333, 0.1807], ["C", 0.3333, 0.6667, 0.1807], ["C", 0.3333, 0.1667, 0.1807], ["C", 0.5, 0.5, 0.1807], ["C", 0.6667, 0.8333, 0.1807], ["C", 0.5, 1.0, 0.1807], ["C", 0.6667, 0.3333, 0.1807], ["C", 0.8333, 0.6667, 0.1807], ["C", 0.8333, 0.1667, 0.1807], ["Si", 1.0, 0.5, 0.2225], ["Si", 0.1667, 0.8333, 0.2225], ["Si", 0.0, 0.0, 0.2225], ["Si", 0.1667, 0.3333, 0.2225], ["Si", 0.3333, 0.6667, 0.2225], ["Si", 0.3333, 0.1667, 0.2225], ["Si", 0.5, 0.5, 0.2225], ["Si", 0.6667, 0.8333, 0.2225], ["Si", 0.5, 1.0, 0.2225], ["Si", 0.6667, 0.3333, 0.2225], ["Si", 0.8333, 0.6667, 0.2225], ["Si", 0.8333, 0.1667, 0.2225], ["C", 0.1667, 0.6667, 0.2364], ["C", 0.3333, 0.0, 0.2364], ["C", 0.1667, 0.1667, 0.2364], ["C", 0.3333, 0.5, 0.2364], ["C", 0.5, 0.8333, 0.2364], ["C", 0.5, 0.3333, 0.2364], ["C", 0.6667, 0.6667, 0.2364], ["C", 0.8333, 0.0, 0.2364], ["C", 0.6667, 0.1667, 0.2364], ["C", 0.8333, 0.5, 0.2364], ["C", 0.0, 0.8333, 0.2364], ["C", 0.0, 0.3333, 0.2364], ["H", 0.1667, 0.6667, 0.2601], ["H", 0.3333, 0.0, 0.2601], ["H", 0.1667, 0.1667, 0.2601], ["H", 0.3333, 0.5, 0.2601], ["H", 0.5, 0.8333, 0.2601], ["H", 0.5, 0.3333, 0.2601], ["H", 0.6667, 0.6667, 0.2601], ["H", 0.8333, 0.0, 0.2601], ["H", 0.6667, 0.1667, 0.2601], ["H", 0.8333, 0.5, 0.2601], ["H", 0.0, 0.8333, 0.2601], ["H", 0.0, 0.3333, 0.2601], ["Ga", 0.8368, 0.9789, 0.6661], ["O", 0.4179, 0.8601, 0.8618], ["Ga", 0.5916, 0.6348, 0.8314], ["O", 0.3295, 0.3222, 0.696], ["Ga", 0.4938, 0.0308, 0.7123], ["O", 0.6379, 0.9873, 0.8146], ["O", 0.8, 0.5744, 0.7514], ["O", 0.4581, 0.4824, 0.8642], ["O", 0.6855, 0.1904, 0.9177], ["O", 0.6619, 0.6696, 0.9196], ["O", 0.5588, 0.3797, 0.9099], ["O", 0.985, 0.9953, 0.6426], ["Ga", 0.5438, 0.2058, 0.8958], ["O", 0.8431, 0.5252, 0.9215], ["O", 0.1394, 0.0593, 0.701], ["Ga", 0.1047, 0.8825, 0.7179], ["Ga", 0.1194, 0.2254, 0.7072], ["Ga", 0.7841, 0.6326, 0.7889], ["O", 0.2895, 0.9315, 0.6942], ["Ga", 0.8402, 0.8597, 0.9367], ["O", 0.9649, 0.7107, 0.698], ["O", 0.9375, 0.8634, 0.7416], ["O", 0.9369, 0.9797, 0.8553], ["O", 0.3263, 0.5335, 0.9134], ["O", 0.6724, 0.8329, 0.6418], ["Ga", 0.8413, 0.3571, 0.9345], ["O", 0.8434, 0.1698, 0.6414], ["Ga", 0.3402, 0.011, 0.9443], ["O", 0.1554, 0.4417, 0.7959], ["O", 0.688, 0.3569, 0.9648], ["O", 0.6256, 0.2326, 0.8002], ["O", 0.9307, 0.3886, 0.7548], ["Ga", 0.6745, 0.0304, 0.9385], ["Ga", 0.3504, 0.8401, 0.6644], ["O", 0.1707, 0.8458, 0.9623], ["O", 0.1835, 0.0717, 0.7637], ["Ga", 0.6061, 0.917, 0.8778], ["O", 0.7559, 0.8097, 0.6912], ["O", 0.8267, 0.1707, 0.9647], ["O", 0.4594, 0.6007, 0.691], ["Ga", 0.9823, 0.6715, 0.6599], ["O", 0.4885, 0.51, 0.6417], ["O", 0.7763, 0.6485, 0.8616], ["O", 0.3228, 0.1639, 0.6421], ["Ga", 0.2769, 0.3842, 0.8853], ["O", 0.4414, 0.6493, 0.8114], ["O", 0.4972, 0.8722, 0.6978], ["Ga", 0.3086, 0.8305, 0.7625], ["O", 0.5103, 0.1947, 0.6947], ["O", 0.6051, 0.6508, 0.7397], ["O", 0.3815, 0.7089, 0.753], ["Ga", 0.0089, 0.6979, 0.9338], ["O", 0.1611, 0.3394, 0.9641], ["Ga", 0.9795, 0.282, 0.782], ["O", 0.0043, 0.3515, 0.9212], ["O", 0.8421, 0.6869, 0.9642], ["Ga", 0.973, 0.578, 0.7566], ["O", 0.3242, 0.6679, 0.6444], ["Ga", 0.8672, 0.2483, 0.722], ["Ga", 0.4948, 0.6724, 0.9355], ["Ga", 0.9406, 0.82, 0.8712], ["O", 0.3772, 0.0357, 0.9056], ["O", 0.1318, 0.751, 0.745], ["O", 0.9932, 0.5062, 0.6427], ["O", 0.9, 0.3076, 0.8192], ["Ga", 0.3306, 0.248, 0.7732], ["O", 0.5192, 0.5187, 0.9639], ["Ga", 0.9753, 0.3328, 0.6644], ["O", 0.8549, 0.033, 0.9183], ["O", 0.5964, 0.242, 0.8558], ["O", 0.6688, 0.3438, 0.6415], ["O", 0.4845, 0.9904, 0.6423], ["Ga", 0.3378, 0.5509, 0.7779], ["O", 0.1312, 0.403, 0.6929], ["Ga", 0.4572, 0.8257, 0.8226], ["Ga", 0.6359, 0.6547, 0.6657], ["Ga", 0.7971, 0.9469, 0.8232], ["O", 0.3385, 0.1593, 0.9641], ["O", 0.4209, 0.0154, 0.7512], ["O", 0.9699, 0.8304, 0.9128], ["Ga", 0.6762, 0.3551, 0.6808], ["O", 0.3369, 0.4122, 0.7547], ["O", 0.1591, 0.3474, 0.6411], ["Ga", 0.3195, 0.1387, 0.6813], ["O", 0.6291, 0.5018, 0.8122], ["Ga", 0.0842, 0.4319, 0.8341], ["O", 0.2944, 0.8184, 0.8035], ["O", 0.6795, 0.1399, 0.7355], ["Ga", 0.7105, 0.1772, 0.8319], ["O", 0.5057, 0.3125, 0.7511], ["O", 0.1128, 0.3236, 0.8609], ["O", 0.9242, 0.0849, 0.7943], ["Ga", 0.998, 0.0306, 0.7623], ["O", 0.1577, 0.8114, 0.6425], ["O", 0.1464, 0.6127, 0.8485], ["Ga", 0.6709, 0.5029, 0.9426], ["O", 0.5534, 0.8627, 0.9164], ["O", 0.9154, 0.1395, 0.6924], ["Ga", 0.0305, 0.1919, 0.9382], ["Ga", 0.1138, 0.7324, 0.8227], ["O", 0.7678, 0.0996, 0.866], ["O", 0.819, 0.6604, 0.6417], ["Ga", 0.4877, 0.4483, 0.7238], ["Ga", 0.5098, 0.7355, 0.7206], ["O", 0.3499, 0.2508, 0.813], ["Ga", 0.6264, 0.5438, 0.8861], ["O", 0.0126, 0.2043, 0.7441], ["O", 0.993, 0.0132, 0.9633], ["O", 0.5015, 0.0033, 0.9639], ["Ga", 0.966, 0.1389, 0.8783], ["O", 0.7614, 0.7759, 0.8052], ["O", 0.6773, 0.8444, 0.9636], ["O", 0.6544, 0.5103, 0.6955], ["O", 0.6387, 0.8036, 0.8527], ["O", 0.1617, 0.6856, 0.9145], ["Ga", 0.2324, 0.7696, 0.8782], ["Ga", 0.7906, 0.6997, 0.7206], ["Ga", 0.1702, 0.5236, 0.9356], ["O", 0.341, 0.6603, 0.9626], ["O", 0.8464, 0.3573, 0.6917], ["O", 0.1403, 0.2025, 0.9043], ["O", 0.0165, 0.5217, 0.9637], ["Ga", 0.5848, 0.1994, 0.7614], ["Ga", 0.5314, 0.3079, 0.8229], ["O", 0.964, 0.6377, 0.7976], ["Ga", 0.3055, 0.4676, 0.6685], ["O", 0.1126, 0.8291, 0.8573]]}, "structure_after_r2scan": {"lattice_angstrom": [[9.228, 5.328, 0.0], [-9.228, 5.328, 0.0], [0.0, 0.0, 45.268]], "sites_fractional": [["Si", 0.9967, 0.4993, 0.6048], ["Si", 0.1622, 0.8293, 0.6053], ["Si", 0.9946, 0.9978, 0.6067], ["Si", 0.1636, 0.3324, 0.6043], ["Si", 0.3296, 0.6655, 0.6064], ["Si", 0.3284, 0.1628, 0.6067], ["Si", 0.4939, 0.4956, 0.6046], ["Si", 0.6636, 0.832, 0.6051], ["Si", 0.4956, 0.9972, 0.6065], ["Si", 0.6633, 0.3316, 0.6062], ["Si", 0.8263, 0.663, 0.6045], ["Si", 0.831, 0.1651, 0.6054], ["C", 0.164, 0.6644, 0.5914], ["C", 0.329, 0.997, 0.5922], ["C", 0.1627, 0.1643, 0.5922], ["C", 0.33, 0.4995, 0.5915], ["C", 0.4967, 0.8311, 0.5921], ["C", 0.4958, 0.3299, 0.592], ["C", 0.6614, 0.6638, 0.5914], ["C", 0.8297, 0.9983, 0.5915], ["C", 0.6632, 0.1644, 0.5924], ["C", 0.8303, 0.4986, 0.5914], ["C", 0.996, 0.8312, 0.5922], ["C", 0.9969, 0.3329, 0.5914], ["Si", 0.1665, 0.6662, 0.5498], ["Si", 0.3325, 0.9994, 0.5503], ["Si", 0.1659, 0.1659, 0.5503], ["Si", 0.3328, 0.5003, 0.5498], ["Si", 0.4994, 0.8329, 0.5502], ["Si", 0.4991, 0.3323, 0.5502], ["Si", 0.6658, 0.6661, 0.5497], ["Si", 0.8326, 0.9997, 0.55], ["Si", 0.6657, 0.1659, 0.5504], ["Si", 0.8329, 0.4997, 0.5498], ["Si", 0.9996, 0.8332, 0.5501], ["Si", 0.9992, 0.3333, 0.5497], ["C", 0.1667, 0.5, 0.536], ["C", 0.3333, 0.8333, 0.536], ["C", 0.1667, 1.0, 0.536], ["C", 0.3333, 0.3333, 0.536], ["C", 0.5, 0.6667, 0.536], ["C", 0.5, 0.1667, 0.536], ["C", 0.6667, 0.5, 0.536], ["C", 0.8333, 0.8333, 0.536], ["C", 0.6667, 1.0, 0.536], ["C", 0.8333, 0.3333, 0.536], ["C", 0.0, 0.6667, 0.536], ["C", 0.0, 0.1667, 0.536], ["Si", 0.1667, 0.5, 0.4941], ["Si", 0.3333, 0.8333, 0.4941], ["Si", 0.1667, 1.0, 0.4941], ["Si", 0.3333, 0.3333, 0.4941], ["Si", 0.5, 0.6667, 0.4941], ["Si", 0.5, 0.1667, 0.4941], ["Si", 0.6667, 0.5, 0.4941], ["Si", 0.8333, 0.8333, 0.4941], ["Si", 0.6667, 1.0, 0.4941], ["Si", 0.8333, 0.3333, 0.4941], ["Si", 0.0, 0.6667, 0.4941], ["Si", 0.0, 0.1667, 0.4941], ["C", 0.1667, 0.6667, 0.4802], ["C", 0.3333, 0.0, 0.4802], ["C", 0.1667, 0.1667, 0.4802], ["C", 0.3333, 0.5, 0.4802], ["C", 0.5, 0.8333, 0.4802], ["C", 0.5, 0.3333, 0.4802], ["C", 0.6667, 0.6667, 0.4802], ["C", 0.8333, 0.0, 0.4802], ["C", 0.6667, 0.1667, 0.4802], ["C", 0.8333, 0.5, 0.4802], ["C", 0.0, 0.8333, 0.4802], ["C", 0.0, 0.3333, 0.4802], ["Si", 0.1667, 0.6667, 0.4385], ["Si", 0.3333, 0.0, 0.4385], ["Si", 0.1667, 0.1667, 0.4385], ["Si", 0.3333, 0.5, 0.4385], ["Si", 0.5, 0.8333, 0.4385], ["Si", 0.5, 0.3333, 0.4385], ["Si", 0.6667, 0.6667, 0.4385], ["Si", 0.8333, 0.0, 0.4385], ["Si", 0.6667, 0.1667, 0.4385], ["Si", 0.8333, 0.5, 0.4385], ["Si", 0.0, 0.8333, 0.4385], ["Si", 0.0, 0.3333, 0.4385], ["C", 1.0, 0.5, 0.4247], ["C", 0.1667, 0.8333, 0.4247], ["C", 0.0, 0.0, 0.4247], ["C", 0.1667, 0.3333, 0.4247], ["C", 0.3333, 0.6667, 0.4247], ["C", 0.3333, 0.1667, 0.4247], ["C", 0.5, 0.5, 0.4247], ["C", 0.6667, 0.8333, 0.4247], ["C", 0.5, 1.0, 0.4247], ["C", 0.6667, 0.3333, 0.4247], ["C", 0.8333, 0.6667, 0.4247], ["C", 0.8333, 0.1667, 0.4247], ["Si", 1.0, 0.5, 0.3829], ["Si", 0.1667, 0.8333, 0.3829], ["Si", 0.0, 0.0, 0.3829], ["Si", 0.1667, 0.3333, 0.3829], ["Si", 0.3333, 0.6667, 0.3829], ["Si", 0.3333, 0.1667, 0.3829], ["Si", 0.5, 0.5, 0.3829], ["Si", 0.6667, 0.8333, 0.3829], ["Si", 0.5, 1.0, 0.3829], ["Si", 0.6667, 0.3333, 0.3829], ["Si", 0.8333, 0.6667, 0.3829], ["Si", 0.8333, 0.1667, 0.3829], ["C", 0.1667, 0.6667, 0.369], ["C", 0.3333, 0.0, 0.369], ["C", 0.1667, 0.1667, 0.369], ["C", 0.3333, 0.5, 0.369], ["C", 0.5, 0.8333, 0.369], ["C", 0.5, 0.3333, 0.369], ["C", 0.6667, 0.6667, 0.369], ["C", 0.8333, 0.0, 0.369], ["C", 0.6667, 0.1667, 0.369], ["C", 0.8333, 0.5, 0.369], ["C", 0.0, 0.8333, 0.369], ["C", 0.0, 0.3333, 0.369], ["H", 0.1667, 0.6667, 0.3453], ["H", 0.3333, 0.0, 0.3453], ["H", 0.1667, 0.1667, 0.3453], ["H", 0.3333, 0.5, 0.3453], ["H", 0.5, 0.8333, 0.3453], ["H", 0.5, 0.3333, 0.3453], ["H", 0.6667, 0.6667, 0.3453], ["H", 0.8333, 0.0, 0.3453], ["H", 0.6667, 0.1667, 0.3453], ["H", 0.8333, 0.5, 0.3453], ["H", 0.0, 0.8333, 0.3453], ["H", 0.0, 0.3333, 0.3453], ["Si", 0.0055, 0.5039, 0.0002], ["Si", 0.1697, 0.8349, 0.9994], ["Si", 0.0033, 0.0038, 0.9998], ["Si", 0.1691, 0.3342, 0.9999], ["Si", 0.338, 0.6657, 0.999], ["Si", 0.3367, 0.1666, 0.999], ["Si", 0.5041, 0.5014, 0.9998], ["Si", 0.6721, 0.8353, 0.0003], ["Si", 0.5028, 0.0003, 0.0002], ["Si", 0.6713, 0.3356, 0.0005], ["Si", 0.8378, 0.6711, 0.0008], ["Si", 0.8342, 0.1676, 0.0008], ["C", 0.1724, 0.6695, 0.0131], ["C", 0.3358, 0.9997, 0.0136], ["C", 0.1702, 0.1683, 0.0133], ["C", 0.3365, 0.5003, 0.0135], ["C", 0.5035, 0.8333, 0.0131], ["C", 0.5029, 0.3344, 0.0133], ["C", 0.67, 0.6685, 0.014], ["C", 0.8363, 0.0019, 0.0141], ["C", 0.6681, 0.1674, 0.014], ["C", 0.8382, 0.5037, 0.0139], ["C", 0.0043, 0.8368, 0.0134], ["C", 0.0018, 0.335, 0.0137], ["Si", 0.168, 0.6673, 0.0553], ["Si", 0.3335, 0.9996, 0.0554], ["Si", 0.1672, 0.1669, 0.0553], ["Si", 0.3338, 0.4998, 0.0554], ["Si", 0.5003, 0.8329, 0.0553], ["Si", 0.5001, 0.3334, 0.0553], ["Si", 0.6671, 0.6669, 0.0557], ["Si", 0.8337, 0.0002, 0.0557], ["Si", 0.6666, 0.1667, 0.0557], ["Si", 0.8342, 0.5007, 0.0556], ["Si", 0.0009, 0.8341, 0.0555], ["Si", 0.0, 0.3335, 0.0555], ["C", 0.1667, 0.5, 0.0694], ["C", 0.3333, 0.8333, 0.0694], ["C", 0.1667, 1.0, 0.0694], ["C", 0.3333, 0.3333, 0.0694], ["C", 0.5, 0.6667, 0.0694], ["C", 0.5, 0.1667, 0.0694], ["C", 0.6667, 0.5, 0.0694], ["C", 0.8333, 0.8333, 0.0694], ["C", 0.6667, 1.0, 0.0694], ["C", 0.8333, 0.3333, 0.0694], ["C", 0.0, 0.6667, 0.0694], ["C", 0.0, 0.1667, 0.0694], ["Si", 0.1667, 0.5, 0.1112], ["Si", 0.3333, 0.8333, 0.1112], ["Si", 0.1667, 1.0, 0.1112], ["Si", 0.3333, 0.3333, 0.1112], ["Si", 0.5, 0.6667, 0.1112], ["Si", 0.5, 0.1667, 0.1112], ["Si", 0.6667, 0.5, 0.1112], ["Si", 0.8333, 0.8333, 0.1112], ["Si", 0.6667, 1.0, 0.1112], ["Si", 0.8333, 0.3333, 0.1112], ["Si", 0.0, 0.6667, 0.1112], ["Si", 0.0, 0.1667, 0.1112], ["C", 0.1667, 0.6667, 0.1252], ["C", 0.3333, 0.0, 0.1252], ["C", 0.1667, 0.1667, 0.1252], ["C", 0.3333, 0.5, 0.1252], ["C", 0.5, 0.8333, 0.1252], ["C", 0.5, 0.3333, 0.1252], ["C", 0.6667, 0.6667, 0.1252], ["C", 0.8333, 0.0, 0.1252], ["C", 0.6667, 0.1667, 0.1252], ["C", 0.8333, 0.5, 0.1252], ["C", 0.0, 0.8333, 0.1252], ["C", 0.0, 0.3333, 0.1252], ["Si", 0.1667, 0.6667, 0.1669], ["Si", 0.3333, 0.0, 0.1669], ["Si", 0.1667, 0.1667, 0.1669], ["Si", 0.3333, 0.5, 0.1669], ["Si", 0.5, 0.8333, 0.1669], ["Si", 0.5, 0.3333, 0.1669], ["Si", 0.6667, 0.6667, 0.1669], ["Si", 0.8333, 0.0, 0.1669], ["Si", 0.6667, 0.1667, 0.1669], ["Si", 0.8333, 0.5, 0.1669], ["Si", 0.0, 0.8333, 0.1669], ["Si", 0.0, 0.3333, 0.1669], ["C", 1.0, 0.5, 0.1807], ["C", 0.1667, 0.8333, 0.1807], ["C", 0.0, 0.0, 0.1807], ["C", 0.1667, 0.3333, 0.1807], ["C", 0.3333, 0.6667, 0.1807], ["C", 0.3333, 0.1667, 0.1807], ["C", 0.5, 0.5, 0.1807], ["C", 0.6667, 0.8333, 0.1807], ["C", 0.5, 1.0, 0.1807], ["C", 0.6667, 0.3333, 0.1807], ["C", 0.8333, 0.6667, 0.1807], ["C", 0.8333, 0.1667, 0.1807], ["Si", 1.0, 0.5, 0.2225], ["Si", 0.1667, 0.8333, 0.2225], ["Si", 0.0, 0.0, 0.2225], ["Si", 0.1667, 0.3333, 0.2225], ["Si", 0.3333, 0.6667, 0.2225], ["Si", 0.3333, 0.1667, 0.2225], ["Si", 0.5, 0.5, 0.2225], ["Si", 0.6667, 0.8333, 0.2225], ["Si", 0.5, 1.0, 0.2225], ["Si", 0.6667, 0.3333, 0.2225], ["Si", 0.8333, 0.6667, 0.2225], ["Si", 0.8333, 0.1667, 0.2225], ["C", 0.1667, 0.6667, 0.2364], ["C", 0.3333, 0.0, 0.2364], ["C", 0.1667, 0.1667, 0.2364], ["C", 0.3333, 0.5, 0.2364], ["C", 0.5, 0.8333, 0.2364], ["C", 0.5, 0.3333, 0.2364], ["C", 0.6667, 0.6667, 0.2364], ["C", 0.8333, 0.0, 0.2364], ["C", 0.6667, 0.1667, 0.2364], ["C", 0.8333, 0.5, 0.2364], ["C", 0.0, 0.8333, 0.2364], ["C", 0.0, 0.3333, 0.2364], ["H", 0.1667, 0.6667, 0.2601], ["H", 0.3333, 0.0, 0.2601], ["H", 0.1667, 0.1667, 0.2601], ["H", 0.3333, 0.5, 0.2601], ["H", 0.5, 0.8333, 0.2601], ["H", 0.5, 0.3333, 0.2601], ["H", 0.6667, 0.6667, 0.2601], ["H", 0.8333, 0.0, 0.2601], ["H", 0.6667, 0.1667, 0.2601], ["H", 0.8333, 0.5, 0.2601], ["H", 0.0, 0.8333, 0.2601], ["H", 0.0, 0.3333, 0.2601], ["Ga", 0.8334, 0.9626, 0.6663], ["O", 0.417, 0.8357, 0.8616], ["Ga", 0.5829, 0.6115, 0.8309], ["O", 0.3295, 0.3034, 0.6966], ["Ga", 0.4924, 0.0141, 0.7123], ["O", 0.6348, 0.9637, 0.8146], ["O", 0.7976, 0.5565, 0.7521], ["O", 0.4591, 0.4665, 0.864], ["O", 0.689, 0.1765, 0.917], ["O", 0.664, 0.6578, 0.9189], ["O", 0.5612, 0.3672, 0.9093], ["O", 0.9837, 0.9907, 0.6425], ["Ga", 0.5452, 0.1917, 0.8962], ["O", 0.8442, 0.5123, 0.9217], ["O", 0.1351, 0.0395, 0.6996], ["Ga", 0.1005, 0.866, 0.7182], ["Ga", 0.1102, 0.1994, 0.7074], ["Ga", 0.7826, 0.6102, 0.7902], ["O", 0.2888, 0.9174, 0.6938], ["Ga", 0.8462, 0.8492, 0.9374], ["O", 0.9616, 0.6964, 0.6978], ["O", 0.9328, 0.845, 0.7412], ["O", 0.9414, 0.9583, 0.8557], ["O", 0.3283, 0.5208, 0.9131], ["O", 0.6711, 0.8265, 0.6417], ["Ga", 0.8412, 0.3433, 0.9352], ["O", 0.8475, 0.1692, 0.6415], ["Ga", 0.3389, 0.0034, 0.9445], ["O", 0.1532, 0.4193, 0.7959], ["O", 0.6864, 0.3473, 0.9645], ["O", 0.6259, 0.2115, 0.8004], ["O", 0.9315, 0.3692, 0.7542], ["Ga", 0.6719, 0.0158, 0.9389], ["Ga", 0.3542, 0.8315, 0.6636], ["O", 0.1712, 0.8379, 0.9621], ["O", 0.181, 0.0499, 0.7619], ["Ga", 0.6057, 0.8945, 0.8777], ["O", 0.7522, 0.7909, 0.6911], ["O", 0.8272, 0.1646, 0.9641], ["O", 0.4545, 0.5863, 0.6895], ["Ga", 0.981, 0.6666, 0.6592], ["O", 0.4864, 0.4991, 0.6411], ["O", 0.7859, 0.6273, 0.8619], ["O", 0.3221, 0.1613, 0.6422], ["Ga", 0.2782, 0.3682, 0.8862], ["O", 0.4384, 0.6309, 0.8108], ["O", 0.4961, 0.8559, 0.6977], ["Ga", 0.3034, 0.8071, 0.7621], ["O", 0.5104, 0.1771, 0.6938], ["O", 0.5986, 0.6293, 0.7391], ["O", 0.3717, 0.6822, 0.7521], ["Ga", 0.0114, 0.6824, 0.9349], ["O", 0.1627, 0.3353, 0.9638], ["Ga", 0.9779, 0.2606, 0.7818], ["O", 0.0057, 0.3406, 0.9212], ["O", 0.8418, 0.6807, 0.9639], ["Ga", 0.9694, 0.5574, 0.7567], ["O", 0.3247, 0.6673, 0.6432], ["Ga", 0.8652, 0.23, 0.7211], ["Ga", 0.4968, 0.6599, 0.936], ["Ga", 0.945, 0.7996, 0.8723], ["O", 0.3773, 0.0242, 0.9058], ["O", 0.1274, 0.7305, 0.7445], ["O", 0.9936, 0.5024, 0.6424], ["O", 0.8984, 0.2869, 0.8189], ["Ga", 0.3291, 0.2232, 0.7732], ["O", 0.5197, 0.5126, 0.9634], ["Ga", 0.9804, 0.332, 0.6634], ["O", 0.8583, 0.0198, 0.9177], ["O", 0.5955, 0.2189, 0.8559], ["O", 0.6697, 0.34, 0.6414], ["O", 0.4849, 0.9871, 0.6423], ["Ga", 0.3337, 0.5282, 0.7777], ["O", 0.1266, 0.377, 0.6931], ["Ga", 0.4527, 0.8064, 0.8221], ["Ga", 0.6317, 0.6439, 0.6647], ["Ga", 0.7966, 0.9238, 0.8246], ["O", 0.3375, 0.1536, 0.9635], ["O", 0.4205, 0.9921, 0.7514], ["O", 0.9744, 0.8167, 0.9135], ["Ga", 0.6762, 0.34, 0.6806], ["O", 0.3367, 0.3891, 0.7554], ["O", 0.1603, 0.346, 0.6406], ["Ga", 0.3183, 0.119, 0.6806], ["O", 0.6237, 0.4785, 0.8125], ["Ga", 0.082, 0.407, 0.8344], ["O", 0.2904, 0.797, 0.8031], ["O", 0.6785, 0.1232, 0.7348], ["Ga", 0.7099, 0.1547, 0.832], ["O", 0.5035, 0.2872, 0.751], ["O", 0.1145, 0.3006, 0.8608], ["O", 0.922, 0.0621, 0.7952], ["Ga", 0.9942, 0.0083, 0.7631], ["O", 0.1544, 0.8085, 0.6421], ["O", 0.148, 0.5899, 0.8482], ["Ga", 0.6719, 0.4929, 0.9423], ["O", 0.5527, 0.848, 0.9162], ["O", 0.9054, 0.1131, 0.6939], ["Ga", 0.0313, 0.1822, 0.9386], ["Ga", 0.112, 0.7094, 0.8232], ["O", 0.7693, 0.0737, 0.8646], ["O", 0.8169, 0.656, 0.6415], ["Ga", 0.4879, 0.4256, 0.7246], ["Ga", 0.5031, 0.7142, 0.72], ["O", 0.3481, 0.2213, 0.8128], ["Ga", 0.631, 0.5323, 0.8856], ["O", 0.0109, 0.1817, 0.7449], ["O", 0.995, 0.0074, 0.9633], ["O", 0.5017, 0.997, 0.9635], ["Ga", 0.9692, 0.1157, 0.8791], ["O", 0.7555, 0.7532, 0.805], ["O", 0.679, 0.8397, 0.9632], ["O", 0.6514, 0.4914, 0.6961], ["O", 0.6418, 0.78, 0.8534], ["O", 0.1611, 0.6675, 0.9145], ["Ga", 0.2318, 0.7447, 0.8783], ["Ga", 0.7857, 0.6794, 0.7204], ["Ga", 0.1729, 0.51, 0.9365], ["O", 0.342, 0.6529, 0.9622], ["O", 0.8473, 0.3436, 0.6915], ["O", 0.1435, 0.1886, 0.9054], ["O", 0.0167, 0.5157, 0.9635], ["Ga", 0.5835, 0.1756, 0.7618], ["Ga", 0.53, 0.2843, 0.8235], ["O", 0.9634, 0.6169, 0.7977], ["Ga", 0.3062, 0.4373, 0.6692], ["O", 0.1152, 0.8077, 0.8576]]}, "definitions": "The barrier for holes is the channel's valence edge less the insulator's, and that for electrons is the insulator's conduction edge less the channel's. By our own rule, the glass's valence edge passes over one filled level for every 20 anions, which in oxides usually puts it 0.2 to 0.7 eV under the highest, and with nitrogen can put it further. Its conduction edge passes over up to as many empty levels that are spread over fewer than ten atoms.", "run_times": ["r²SCAN and HSE06 on the channel's crystal (8 atoms): 8 s on 16 vCPUs (Intel Xeon).", "melt, quench and vibrations of the glass with PET-MAD, 6 runs (125 atoms): 2,142 to 2,286 s each on 4 vCPUs (AMD EPYC).", "r²SCAN relaxation of the glass in the DFT code, 6 runs (125 atoms): 135 to 645 s each on 16 vCPUs (AMD EPYC, Intel Xeon).", "levels of the glass in the DFT code, once with HSE06 and twice with dielectric-dependent PBE0, 6 runs (125 atoms): 434 to 827 s each on 16 vCPUs (AMD EPYC).", "melt and quench of the insulator on the channel with PET-MAD, 10 runs (295 atoms): 834 to 2,271 s each on 16 vCPUs (AMD EPYC, Intel Xeon).", "r²SCAN relaxation of the stack in the DFT code, 10 runs (391 atoms): 189 to 667 s each on 16 vCPUs (AMD EPYC, Intel Xeon)."]}